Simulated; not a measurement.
{"formula": "TaW", "space_group": "Fd-3m", "property": "core-level shift in X-ray photoemission", "of": {"line": "Ta 4f", "reference": "tantalum, in space group 229"}, "method": {"name": "r²SCAN without spin–orbit coupling, with a core electron lifted to the Fermi level on one atom in a supercell of 32 atoms, and the valence electrons relaxed (ΔSCF). Our own script subtracts the reference crystal's result", "program": "VASP 6.6.1", "known_error": "In our tests on 43 lines of metals it missed the measured shifts by 0.3 eV on average, and Pd's and Pt's in intermetallics were about 0.6 too high."}, "notes": ["A positive shift is a higher binding energy than the reference's. The initial-state part is from the level's depth in the ground state, and the screening part is positive where the hole is screened less well than in the reference. Satellites, vibrations and surfaces are left out.", "The level's depth is from the crystal's own cell, and the screening part from two runs of the supercell with the same settings, with the hole and without. There the hole's atom is a species of its own, and the others may have softer PAW files.", "The reference was calculated at its measured structure."], "structure": {"origin_choice": 2, "cell": {"a": 6.449}, "sites": [["Ta", "8a", 0.125, 0.125, 0.125], ["W", "8b", 0.375, 0.375, 0.375]], "relaxed_in": "r²SCAN", "starting_structure": "an ordered model of a disordered alloy, made by putting other elements into a structure from the Materials Project or the Crystallography Open Database and relaxing it with the learned potential PET-OMat"}, "values": {"binding_energy_from_the_fermi_level_eV": 21.65, "binding_energy_shift_eV": 0.05, "initial_state_part_eV": -0.1, "screening_part_eV": 0.14, "counted_from": "the Fermi level", "reference_counted_from": "the Fermi level"}, "ground_state": {"method": "r²SCAN", "program": "our DFT code", "energy_above_hull_meV_per_atom": 39, "magnetic_order": "none"}, "notes_on_the_results": {"notes": ["The remaining notes are on the crystal's structure and ground state.", "The crystal lies 39 meV per atom above another structure of this formula, one from OQMD in space group Imma."]}, "run_times": {"this_property": ["VASP, r²SCAN ground state with its core levels, 2 runs: 19 s (1 atom, 23×23×23 k-mesh) and 45 s (4 atoms, 15×15×15 k-mesh) on 16 vCPUs (AMD EPYC).", "VASP, r²SCAN ΔSCF core-level binding energy from a ground state and a core-hole run, 2 runs (4×4×4 k-mesh): 5.0 min (27 atoms) and 5.1 min (32 atoms) on 16 vCPUs (Intel Xeon).", "Together these used 3.0 vCPU-hours.", "Its runs, timed or not, include those on its reference."]}}